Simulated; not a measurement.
{"formula": "TlCu5V3O13", "space_group": "P-1", "property": "orbital make-up of the electronic states", "method": {"name": "r²SCAN+U (U = 3 eV on Cu and 1 eV on V), with Löwdin's projections of the states", "program": "our DFT code", "known_error": "In our tests on eleven compounds of Cr to Ni, VASP's U, which acts on other orbitals than our DFT code's, gave the d states 1 to 9 points more of the valence edge, in one made the lowest empty state another band's, and moved the d states' centre up by up to 0.4 eV and the anion's p down by up to 0.6 in the five where those were compared, while another choice of orbitals often changes a share by 10 to 60% of itself."}, "notes": ["Our DFT code projects the states on free atoms' orbitals, made orthogonal by Löwdin's method, and our own script averages over energy, so counts and shares are approximate.", "A shell's centre is the mean energy of the middle 80% of its filled states, over all its element's atoms, and its marks are the means around their 10% and 90% points. Its count includes its share of the bonds, so a formally empty shell has one too.", "What a shell has below the lowest energy that is counted, as in the 2s bands of N, O and F, is left out, so its count can be short.", "Energies are from the valence-band top, and states are counted down to −12 eV, or −17 for Tl 6s. A shell may have gaps between its marks, so its centre is a mean and needn't be a level. Weight in a distant band can pull a mark far out, and the centre too.", "The U lowers the filled states of the shell that it acts on and raises the empty ones, so these figures depend on its size.", "The shares of the highest filled and the lowest empty state are means over any states that are degenerate with them. Those within 0.3 eV can differ, since a flatter band nearby can outweigh that state.", "The rest of the states lies in shells that aren't named, such as most elements' outer s, or in no orbital, as between the atoms. Most metals' empty p shells aren't projected on, so their neighbours' counts and shares take in part of that weight.", "These states are calculated without spin–orbit coupling, which would split Tl 6p.", "The remaining notes are on the crystal's structure and ground state.", "In our tests on ten oxides and oxychlorides of divalent Cu, the gap in r²SCAN with a U missed measured ones by 0.4 eV on average, and was from 1.0 too narrow to 0.4 too wide.", "r²SCAN+U can choose the wrong magnetic order, or give one to a crystal that really has none.", "Where Cu is beyond divalent, the gap and the moments can be false: r²SCAN with a U gave both to LaCuO₃, whose films are paramagnetic metals (Wang et al., arXiv:2504.07369, 2025)."], "caution": "The crystal's structure or ground state is in some doubt; see the notes after the results.", "structure": {"cell": {"a": 6.095, "b": 8.252, "c": 10.757, "alpha": 97.68, "beta": 92.21, "gamma": 90.33}, "sites": [["Tl", "2i", 0.2483, 0.019, 0.4053], ["Cu", "2i", 0.0006, 0.6033, 0.7723], ["Cu", "2i", 0.2345, 0.1109, 0.1086], ["Cu", "2i", 0.2564, 0.3087, 0.6474], ["Cu", "2i", 0.268, 0.3562, 0.9398], ["Cu", "2i", 0.4936, 0.3945, 0.2324], ["V", "2i", 0.242, 0.62, 0.4936], ["V", "2i", 0.256, 0.6831, 0.1185], ["V", "2i", 0.2565, 0.9742, 0.7901], ["O", "2i", 0.0086, 0.7248, 0.4667], ["O", "2i", 0.0192, 0.6274, 0.1864], ["O", "2i", 0.0285, 0.8468, 0.7811], ["O", "2i", 0.241, 0.3441, 0.1187], ["O", "2i", 0.2416, 0.8826, 0.1129], ["O", "2i", 0.2465, 0.549, 0.6558], ["O", "2i", 0.2559, 0.4602, 0.3817], ["O", "2i", 0.2515, 0.0794, 0.6658], ["O", "2i", 0.2669, 0.5912, 0.9658], ["O", "2i", 0.2673, 0.1166, 0.9238], ["O", "2i", 0.4567, 0.7418, 0.4792], ["O", "2i", 0.4781, 0.847, 0.7804], ["O", "2i", 0.4937, 0.365, 0.8002]], "relaxed_in": "r²SCAN+U (U = 3 eV on Cu and 1 eV on V)", "starting_structure": "a measured one from the Crystallography Open Database"}, "values": {"filled_shells": {"Tl 6s": {"electrons_per_atom": 1.8, "centre_eV": -2.23, "lower_mark_eV": -5.2, "upper_mark_eV": -0.2}, "Tl 6p": {"electrons_per_atom": 0.5, "centre_eV": -3.18, "lower_mark_eV": -5.0, "upper_mark_eV": -1.1}, "Cu 3d": {"electrons_per_atom": 9.2, "centre_eV": -3.41, "lower_mark_eV": -5.6, "upper_mark_eV": -1.3}, "V 3d": {"electrons_per_atom": 2.9, "centre_eV": -3.51, "lower_mark_eV": -5.4, "upper_mark_eV": -1.4}, "O 2p": {"electrons_per_atom": 4.9, "centre_eV": -2.89, "lower_mark_eV": -5.4, "upper_mark_eV": -0.7}}, "shares_within_0.3_eV_of_the_valence_band_top_percent": {"O 2p": 65, "Cu 3d": 17, "Tl 6s": 12, "V 3d": 3, "the rest": 2}, "shares_within_0.3_eV_of_the_conduction_band_bottom_percent": {"Cu 3d": 60, "O 2p": 20, "V 3d": 14, "the rest": 6}, "shares_of_the_highest_filled_state_percent": {"O 2p": 74, "Cu 3d": 23, "V 3d": 1, "the rest": 2}, "shares_of_the_lowest_empty_state_percent": {"Cu 3d": 63, "V 3d": 15, "O 2p": 15, "the rest": 7}}, "ground_state": {"method": "r²SCAN+U", "program": "our DFT code", "energy_above_hull_meV_per_atom": 3, "magnetic_order": "antiferromagnetic", "kind_of_order_is_decided_in_this_method": false}, "notes_on_the_results": {"notes": ["The remaining notes are on the crystal's structure and ground state.", "The magnetic order is undecided, since the lowest states are too close to rank with confidence.", "The gap depends on the order: in r²SCAN+U and on the same k-points, another state, with a net moment of 1.0 μB per formula unit, has a gap that is 0.09 eV narrower.", "The electrons with a U may settle in several states, and this is the lowest that a search found in this cell."]}, "run_times": {"this_property": ["Our DFT code, r²SCAN+U single point with density of states (44 atoms, 36 k-points, 378-point k-mesh for the density of states, spin-polarised): 17 min on 16 vCPUs (AMD EPYC)."]}}